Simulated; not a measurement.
{"formula": "Sc6Co2In", "space_group": "Immm", "property": "orbital make-up of the electronic states", "method": {"name": "r²SCAN, with Löwdin's projections of the states", "program": "our DFT code", "known_error": "In our tests on 61 crystals, our DFT code and VASP agreed within 0.05 eV on a centre and 1 point on a share nine times in ten, but another choice of orbitals often changes a share by 10 to 60% of itself, and typically moves a centre by 0.1 eV, or by 0.3 for an early metal's d and 0.7 for a metal's p."}, "notes": ["Our DFT code projects the states on free atoms' orbitals, made orthogonal by Löwdin's method, and our own script averages over energy, so counts and shares are approximate.", "A shell's centre is the mean energy of the middle 80% of its filled states, over all its element's atoms, and its marks are the means around their 10% and 90% points. Its count includes its share of the bonds, so a formally empty shell has one too.", "Energies are from the Fermi level, and states are counted down to −12 eV, or −17 for Sc 3d, In 5s and In 5p. A shell may have gaps between its marks, so its centre is a mean and needn't be a level. Weight in a distant band can pull a mark far out, and the centre too.", "Densities of states are of both spins, and are converged to about 5%, except beside narrow peaks and in dips. Those at the Fermi level are averaged over about 0.1 eV, so beside a steep edge they take in its tail.", "The rest of the states lies in shells that aren't named, such as most elements' outer s, or in no orbital, as between the atoms. Most metals' empty p shells aren't projected on, so their neighbours' counts and shares take in part of that weight.", "The d shell of Sc is wide enough to take in part of the neighbours' states, so its weight in the filled states and at the Fermi level can be too high.", "These states are calculated without spin–orbit coupling, which would split In 5p.", "The remaining notes are on the crystal's structure and ground state.", "r²SCAN puts the magnetic metals Cr, Fe and Co too low in energy beside many of their compounds, so one that has been made can seem unstable, most of all where that element is among its competing phases.", "r²SCAN can give a metal moments that are too large, or that the real one lacks, and can choose the wrong order."], "structure": {"cell": {"a": 8.879, "b": 8.88, "c": 9.284}, "sites": [["Sc", "8l", 0, 0.2029, 0.1874], ["Sc", "8m", 0.2815, 0, 0.2339], ["Sc", "8n", 0.309, 0.2864, 0], ["Co", "4e", 0.1254, 0, 0], ["Co", "4i", 0, 0, 0.3835], ["In", "2b", 0, 0.5, 0.5], ["In", "2d", 0.5, 0, 0.5]], "relaxed_in": "r²SCAN", "starting_structure": "a calculated one from the Materials Project"}, "values": {"filled_shells": {"Sc 3d": {"electrons_per_atom": 1.8, "centre_eV": -1.37, "lower_mark_eV": -3.1, "upper_mark_eV": -0.2}, "Co 3d": {"electrons_per_atom": 8.0, "centre_eV": -1.89, "lower_mark_eV": -3.0, "upper_mark_eV": -0.8}, "In 5s": {"electrons_per_atom": 1.3, "centre_eV": -5.84, "lower_mark_eV": -6.8, "upper_mark_eV": -3.1}, "In 5p": {"electrons_per_atom": 3.0, "centre_eV": -1.87, "lower_mark_eV": -3.7, "upper_mark_eV": -0.6}}, "states_at_the_fermi_level_per_eV_per_atom": 0.75, "mean_states_per_eV_per_atom_in_ranges_from_the_fermi_level": {"−1.5 to 0 eV": 1.08, "−0.3 to 0 eV": 0.79, "0 to 0.3 eV": 0.6, "0 to 1.5 eV": 1.23}, "shares_at_the_fermi_level_percent": {"Sc 3d": 66, "Co 3d": 14, "In 5p": 3, "the rest": 16}, "states_at_the_fermi_level_per_eV_per_atom_of_its_element": {"Sc 3d": 0.74, "Co 3d": 0.48, "In 5s": 0.015, "In 5p": 0.19}}, "ground_state": {"method": "r²SCAN", "program": "our DFT code", "energy_above_hull_meV_per_atom": 18, "magnetic_order": "ferrimagnetic"}, "notes_on_the_results": {"notes": ["Within 1.5 eV of the Fermi level the density of states, per eV and atom and averaged over about 0.1 eV, is highest (1.85) at +1.20 eV. Within 1.5 eV of the Fermi level it is lowest (0.54) at +0.25 eV."]}, "run_times": {"this_property": ["Our DFT code, r²SCAN single point with density of states (18 atoms, 6×6×6 k-mesh, 11×11×11 k-mesh for the density of states, spin-polarised): 3.5 min on 16 vCPUs (AMD EPYC)."]}}